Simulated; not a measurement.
{"formula": "TiRhPdCu", "space_group": "F-43m", "property": "Bader charges", "method": {"name": "r²SCAN, with Bader's analysis of the density", "program": "our DFT code", "known_error": "In our tests on over 100 crystals, our DFT code's and VASP's mean charges of an element differed by 0.01 e in the median, and by about 0.3 e at most, in perchlorates, where our DFT code's match a calculation with all the electrons."}, "notes": ["A Bader charge is not an oxidation state: in a salt it's usually smaller, and in an alloy it also counts how the atoms share the space.", "Our own script averages the atoms' charges, and gives any maximum of the density on a bond between two like atoms of a non-metal or metalloid to those atoms.", "Electrons between the atoms, as in an electride, count as an atom's unless the density has a maximum there."], "structure": {"cell": {"a": 6.044}, "sites": [["Ti", "4a", 0, 0, 0], ["Rh", "4c", 0.25, 0.25, 0.25], ["Pd", "4d", 0.75, 0.75, 0.75], ["Cu", "4b", 0.5, 0.5, 0.5]], "relaxed_in": "r²SCAN", "starting_structure": "a calculated one from the Alexandria database"}, "values": {"mean_charges_e": {"Ti": 1.55, "Rh": -0.82, "Pd": -0.74, "Cu": 0.01}, "mean_basin_volumes_Å3": {"Ti": 9.1, "Rh": 17.6, "Pd": 17.0, "Cu": 11.5}}, "ground_state": {"method": "r²SCAN", "program": "our DFT code", "energy_above_hull_meV_per_atom": 40, "magnetic_order": "none"}, "run_times": {"this_property": ["Our DFT code, r²SCAN single point with Bader charges (4 atoms, 16×16×16 k-mesh): 10 s on 4 vCPUs (AMD EPYC)."]}}